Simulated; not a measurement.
{"formula": "MgHg3Te4", "space_group": "I-42m", "property": "Seebeck coefficient against doping and temperature", "of": {"carriers": "holes"}, "method": {"name": "Boltzmann equation at a constant relaxation time, on r²SCAN's bands with spin–orbit coupling and without rVV10", "program": "The DFT code and BoltzTraP2 26.3.1", "known_error": "In our tests on 18 doped crystals with gaps under 1 eV in r²SCAN, it missed 76 measured coefficients by 24 μV/K in the median, and nine in ten by under 100."}, "notes": ["BoltzTraP2 interpolated the bands from 134 k-points that symmetry leaves distinct, and misses further points near the edges by about 1 meV.", "The undoped values hang on the gap, and the coefficient above all on the assumption that electrons and holes have the same relaxation time. At 300 K they hold only for a perfect crystal, since a real one's defects can outnumber so few carriers.", "Each mass is that of one parabolic band with as many holes and the same conductivity or Seebeck coefficient. Those are of the holes alone, and count the undoped crystal's own among them.", "The values without an axis are for grains of all orientations side by side.", "While one sign of carrier conducts, the coefficient depends on how the relaxation time changes with energy, and not on its length. The second set of values has scattering in proportion to the density of states, which in doped crystals missed measurements by more, nearly always falling short, and sometimes had the wrong sign.", "The highest power factor is sought among the dopings of 10¹⁷ to 10²¹ per cm³ that give the coefficient the carriers' own sign, and leave the Fermi level within 0.5 eV of the gap.", "Doping only moves the Fermi level in the static crystal's bands, which is crude at 10²¹ per cm³. Phonon drag and polarons are left out, and whether the crystal can be so doped or so heated isn't calculated.", "The remaining notes are on the crystal's structure and ground state.", "The ground state's two gaps alone don't show whether spin–orbit coupling has inverted the bands.", "With spin–orbit coupling a gap in r²SCAN+rVV10 is usually too narrow, unless the bands are inverted, so it needn't be nearer the real one than the gap without."], "caution": "Some of these results are doubtful; see the notes after them.", "values": {"net_doping_per_cm3": [1e+18, 1e+19, 1e+20, 1e+21], "seebeck_coefficient_microvolt_per_K": {"300 K": [442, 266, 103, 31], "600 K": [-53, 312, 176, 62], "900 K": [-86, 140, 224, 90]}, "seebeck_coefficient_with_scattering_by_density_of_states_microvolt_per_K": {"300 K": [-220, 196, 66, 7], "600 K": [-168, -231, 91, 19], "900 K": [-100, -159, -46, 31]}, "seebeck_coefficient_by_axis_microvolt_per_K": {"a": {"300 K": [442, 267, 103, 30], "600 K": [-56, 312, 176, 61], "900 K": [-88, 137, 223, 88]}, "c": {"300 K": [441, 265, 103, 31], "600 K": [-47, 314, 176, 63], "900 K": [-83, 146, 224, 92]}}, "conductivity_over_relaxation_time_1e18_per_ohm_m_s": {"300 K": [0.052, 0.51, 4.8, 38], "600 K": [0.26, 0.51, 4.6, 37], "900 K": [0.94, 0.81, 4.4, 36]}, "conductivity_over_relaxation_time_by_axis_1e18_per_ohm_m_s": {"a": {"300 K": [0.052, 0.51, 4.9, 38], "600 K": [0.26, 0.51, 4.6, 37], "900 K": [0.96, 0.82, 4.4, 36]}, "c": {"300 K": [0.052, 0.51, 4.8, 38], "600 K": [0.25, 0.51, 4.6, 37], "900 K": [0.91, 0.79, 4.4, 36]}}, "undoped_seebeck_coefficient_microvolt_per_K": {"300 K": -265, "600 K": -141, "900 K": -104}, "undoped_seebeck_coefficient_with_scattering_by_density_of_states_microvolt_per_K": {"300 K": -268, "600 K": -128, "900 K": -91}, "undoped_seebeck_coefficient_by_axis_microvolt_per_K": {"a": {"300 K": -266, "600 K": -142, "900 K": -105}, "c": {"300 K": -261, "600 K": -138, "900 K": -101}}, "undoped_conductivity_over_relaxation_time_1e18_per_ohm_m_s": {"300 K": 0.026, "600 K": 0.36, "900 K": 1.0}, "undoped_conductivity_over_relaxation_time_by_axis_1e18_per_ohm_m_s": {"a": {"300 K": 0.026, "600 K": 0.36, "900 K": 1.0}, "c": {"300 K": 0.025, "600 K": 0.34, "900 K": 0.99}}, "undoped_carriers_of_each_sign_per_cm3": {"300 K": 3.4e+16, "600 K": 7.1e+17, "900 K": 2.8e+18}, "fermi_level_below_the_valence_band_top_eV": {"300 K": [-0.07, -0.01, 0.09, 0.38], "600 K": [-0.18, -0.08, 0.07, 0.37], "900 K": [-0.26, -0.17, 0.02, 0.35]}, "conductivity_mass_in_electron_masses": {"300 K": [0.55, 0.56, 0.58, 0.74], "600 K": [0.59, 0.59, 0.61, 0.75], "900 K": [0.63, 0.63, 0.65, 0.78]}, "seebeck_mass_in_electron_masses": {"300 K": [0.77, 0.78, 0.8, 1.0], "600 K": [0.81, 0.81, 0.84, 1.1], "900 K": [0.86, 0.86, 0.88, 1.1]}, "highest_power_factor_over_relaxation_time_1e10_W_per_m_K2_s": {"300 K": 5.3, "600 K": 15, "900 K": 30}, "doping_at_that_power_factor_per_cm3": {"300 K": 6e+19, "600 K": 2e+20, "900 K": 6e+20}, "seebeck_coefficient_at_that_power_factor_microvolt_per_K": {"300 K": 130, "600 K": 122, "900 K": 110}, "gap_of_these_bands_eV": 0.19}, "structure": {"cell": {"a": 6.502, "c": 13.008}, "sites": [["Mg", "2a", 0, 0, 0], ["Hg", "2b", 0, 0, 0.5], ["Hg", "4d", 0, 0.5, 0.25], ["Te", "8i", 0.2471, 0.2471, 0.1236]], "relaxed_in": "r²SCAN+rVV10", "starting_structure": "a calculated one from the Alexandria database"}, "ground_state": {"method": "r²SCAN+rVV10", "program": "dft", "energy_above_hull_meV_per_atom": 13, "magnetic_order": "none"}, "notes_on_the_results": {"notes": ["The undoped crystal's own electrons and holes change the coefficient by 10 μV/K or more up to 10¹⁸ per cm³ at 300 K, up to 10¹⁹ at 600 K and up to 10¹⁹ at 900 K, and the second set's often at heavier doping and lower temperature too. Those values, of which some even have their sign reversed, hang on the gap, and on giving electrons and holes the same relaxation time. r²SCAN usually makes a gap too narrow. HSE06 gives these bands a gap of 0.54 eV.", "The bands have a gap of 0.19 eV, against a gap of 0.44 eV without spin–orbit coupling.", "Within 0.3 eV of their top, the valence bands have maxima at Γ (one valley, shared by 2 bands).", "The remaining notes are on the crystal's structure and ground state.", "In r²SCAN+rVV10, a gap as narrow as this crystal's is often half the real one, or less."]}, "run_times": {"this_property": ["r²SCAN single point, 2 runs (8 atoms): 9 s (32 k-points) and 15 s (147 k-points) on 4 vCPUs (AMD EPYC).", "r²SCAN single point with band energies, 2 runs (8 atoms, 75 k-points): 10 s (bands at 3 k-points) and 26 s (bands at 61 k-points) on 4 vCPUs (AMD EPYC).", "r²SCAN+SOC single point with band energies, 4 runs (8 atoms, 75 k-points): from 12 s (bands at 8 k-points) to 37 s (bands at 64 k-points) on 16 vCPUs (AMD EPYC), summing to 93 s.", "BoltzTraP2, band interpolation and Boltzmann transport (8 atoms, 8 bands, 134 irreducible k-points): 6 s on 4 vCPUs (AMD EPYC).", "BoltzTraP2, band interpolation and search for valleys (8 atoms, 8 bands, 134 irreducible k-points): 7 s on 4 vCPUs (AMD EPYC).", "Together these used 30 vCPU-minutes."]}}